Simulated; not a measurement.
{"formula": "Na4Sc3CrSe8", "space_group": "R-3m", "property": "relaxed structure and formation energy", "method": {"name": "r²SCAN", "program": "dft", "known_error": "On compounds other than oxides and halides in our tests, it missed measured formation enthalpies by 0.06 eV per atom and volumes by 1.6% on average. Its competing phases and elements may have used any of our builds. Put on one zero, their energies agreed within 0.13 meV per atom in nine of ten, but about one magnetic run in fifty ended in another state."}, "notes": ["A learned potential took the relaxation's first steps, and DFT finished it. No distortion of lower symmetry was looked for, except any that an order of spins or orbitals brings, so the crystal may be unstable against one.", "The hull is built from a list of measured and predicted phases of these elements, in the same method. Most of those were relaxed by a learned potential and then loosely by DFT, which in a few left the potential's cell as it was.", "In our tests the cohesive energies of 22 transition metals missed by 0.4 eV per atom on average, and a compound carries its elements' errors in proportion.", "A label such as Na1 counts that element's sites, in the structure's order.", "Our list of phases has no other structure of this formula, so none was compared.", "r²SCAN can choose the wrong magnetic order, or give one to a crystal that really has none."], "caution": "Some of these results are doubtful; see the notes after them.", "structure": {"cell": {"a": 7.767, "c": 20.613}, "sites": [["Na", "3a", 0, 0, 0], ["Na", "9e", 0.5, 0, 0], ["Sc", "9d", 0.5, 0, 0.5], ["Cr", "3b", 0, 0, 0.5], ["Se", "6c", 0, 0, 0.2402], ["Se", "18h", 0.161, 0.839, 0.5715]], "relaxed_in": "r²SCAN", "before_relaxation": {"source": "a calculated one from the Alexandria database", "space_group": "R-3m", "cell": {"a": 7.789, "c": 20.868}, "sites": [["Na", "3a", 0, 0, 0], ["Na", "9e", 0.5, 0, 0], ["Sc", "9d", 0.5, 0, 0.5], ["Cr", "3b", 0, 0, 0.5], ["Se", "6c", 0, 0, 0.2398], ["Se", "18h", 0.1606, 0.8394, 0.5709]]}}, "values": {"formation_energy_eV_per_atom": -1.642, "energy_above_hull_meV_per_atom": 17, "cohesive_energy_eV_per_atom": 4.15, "band_gap_eV": 1.12, "density_g_per_cm3": 4.21, "volume_Å3_per_atom": 22.43, "magnetic_order": "antiferromagnetic", "kind_of_order_is_decided_in_this_method": true, "net_moment_μB_per_formula_unit": 0.0, "dimensions_of_bonding": 3, "is_polar": false, "nearest_neighbours_Å": {"Cr–Se": 2.62, "Sc–Se": 2.71, "Na–Se": 2.95}, "neighbours": {"Na1": "6 Se at 3.04 Å [NaSe₆ octahedron, angles 83 to 97°]", "Na2": "6 Se at 2.95 Å [NaSe₆ octahedron, angles 79 to 101°]", "Sc": "6 Se (2 at 2.71 and 4 at 2.72 Å) [ScSe₆ octahedron, angles 85 to 95°]", "Cr": "6 Se at 2.62 Å [CrSe₆ octahedron]", "Se1": "3 Sc at 2.71 Å and 3 Na at 2.95 Å", "Se2": "1 Cr at 2.62 Å, 2 Sc at 2.72 Å and 3 Na (2 at 2.95 and 1 at 3.04 Å)"}, "shortest_distances_of_other_pairs_Å": {"Na–Na": 3.88, "Sc–Sc": 3.88, "Sc–Cr": 3.88}, "lowest_mixture_of_other_formulas": [{"formula": "NaScSe2", "space_group": "R-3m", "share_of_atoms": 0.75, "formation_energy_eV_per_atom": -1.843, "structure_is_by_analogy": true}, {"formula": "NaCrSe2", "space_group": "R-3m", "share_of_atoms": 0.25, "formation_energy_eV_per_atom": -1.105, "structure_is_from": "the Materials Project"}], "energy_above_that_mixture_meV_per_atom": 17}, "notes_on_the_results": {"notes": ["Through its 6 Se, Na1 shares edges with 6 Na and 6 Sc, and corners with 6 Cr. Through its 6 Se, Na2 shares edges with 6 Na, 4 Sc and 2 Cr, and corners with 6 Sc. Through its 6 Se, Sc shares edges with 6 Na, 4 Sc and 2 Cr, and corners with 6 Na. Through its 6 Se, Cr shares edges with 6 Na and 6 Sc, and corners with 6 Na.", "The formation energy is relative to bcc Na, hcp Sc (ferromagnetic in r²SCAN, unlike the real metal; the moments lower that metal by about 40 meV per Sc atom), antiferromagnetic bcc Cr and trigonal Se.", "Whether the band gap is direct is left open, since the calculated cell, of 32 atoms, is nearly 8 copies of a smaller one, whose bands it folds together.", "Without a U, the gap in r²SCAN of a compound with moments on an open d shell can be several times too narrow."]}, "run_times": {"relaxation_and_ground_state": ["The learned potential PET-OMat, first guess at the structure, which DFT may not use (16 atoms): 9 s on 4 vCPUs (AMD EPYC).", "r²SCAN single point, 5 runs: from 12 s (16 atoms, 3×3×3 k-mesh, light settings) to 32 s (32 atoms, 16 k-points, spin-polarised, light settings) on 4 vCPUs (Intel Xeon), summing to 85 s.", "r²SCAN single point, 5 runs (spin-polarised): from 13 s (16 atoms, 5×5×5 k-mesh) to 59 s (32 atoms, 64 k-points) on 16 vCPUs (Intel Xeon), summing to 2.4 min.", "r²SCAN relaxation (16 atoms, 3×3×3 k-mesh, spin-polarised, 6 steps): 10 s on 16 vCPUs (Intel Xeon).", "r²SCAN single point with band energies, 3 runs (32 atoms, 64 k-points, spin-polarised): from 67 s (bands at 21 k-points) to 1.9 min (bands at 11 k-points) on 16 vCPUs (Intel Xeon), summing to 4.9 min.", "Together these used 2.1 vCPU-hours."]}}